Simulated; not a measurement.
{"formula": "La3Pd7Si4", "space_group": "C2/m", "property": "Bader charges", "method": {"name": "r²SCAN, with Bader's analysis of the density", "program": "our DFT code", "known_error": "In our tests on over 100 crystals, our DFT code's and VASP's mean charges of an element differed by 0.01 e in the median, and by about 0.3 e at most, in perchlorates, where our DFT code's match a calculation with all the electrons."}, "notes": ["Sites are numbered by element in the order of the structure's list, and are given only where an element's atoms differ by 0.05 e or more.", "A Bader charge is not an oxidation state: in a salt it's usually smaller, and in an alloy it also counts how the atoms share the space.", "Our own script averages the atoms' charges, and gives any maximum of the density on a bond between two like atoms of a non-metal or metalloid to those atoms.", "Electrons between the atoms, as in an electride, count as an atom's unless the density has a maximum there."], "values": {"mean_charges_e": {"La": 1.55, "Pd": -0.67, "Si": 0.0}, "charges_of_unlike_sites_e": {"Pd1": -0.66, "Pd2": -0.72, "Pd3": -0.64, "Pd4": -0.64, "Si1": 0.03, "Si2": -0.03}, "mean_basin_volumes_Å3": {"La": 20.0, "Pd": 19.4, "Si": 15.9}}, "structure": {"cell": {"a": 16.108, "b": 4.124, "c": 9.743, "beta": 126.61}, "sites": [["La", "2a", 0, 0, 0], ["La", "4i", 0.3257, 0, 0.3279], ["Pd", "2c", 0, 0, 0.5], ["Pd", "4i", 0.1722, 0, 0.4217], ["Pd", "4i", 0.3046, 0, 0.9657], ["Pd", "4i", 0.4935, 0, 0.7307], ["Si", "4i", 0.1094, 0, 0.8278], ["Si", "4i", 0.3349, 0, 0.7191]], "relaxed_in": "r²SCAN", "starting_structure": "a calculated one from the Alexandria database"}, "ground_state": {"method": "r²SCAN", "program": "our DFT code", "energy_above_hull_meV_per_atom": 66, "magnetic_order": "none"}, "run_times": {"this_property": ["Our DFT code, r²SCAN single point with Bader charges (14 atoms, 375 k-points): 29 s on 16 vCPUs (AMD EPYC)."]}}